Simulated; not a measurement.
{"formula": "Na2PdBr5", "space_group": "Cmcm", "property": "plasma frequency and Fermi velocity", "method": {"name": "r²SCAN+rVV10", "program": "The DFT code and BoltzTraP2 26.3.1", "known_error": "In our tests on 28 metals, its plasma frequencies missed the measured ones by 13% in the median and were mostly too high, most of all in the magnets Fe and FeSn, at 1.7 and 2.6 times the measured."}, "notes": ["BoltzTraP2 interpolated the bands from 1483 irreducible k-points. The sums over the Fermi surface are at 300 K, without spin–orbit coupling. The plasma frequency is Drude's, unscreened. All electrons are taken to have one mean free path λ, which isn't calculated. Correlations that make electrons heavier are left out."], "caution": "Some of these results are doubtful; see the notes after them.", "values": {"plasma_frequency_eV": 2.22, "rms_fermi_velocity_1e5_m_per_s": 8.08, "resistivity_times_mean_free_path_1e-16_ohm_m2": 80.4, "lowest_plasma_frequency_eV": 0.14, "highest_plasma_frequency_eV": 3.83, "resistivity_times_mean_free_path_along_best_axis_1e-16_ohm_m2": 27.0, "resistivity_times_mean_free_path_along_worst_axis_1e-16_ohm_m2": null}, "structure": {"cell": {"a": 5.556, "b": 13.127, "c": 12.703}, "sites": [["Na", "8f", 0, 0.1717, 0.0753], ["Pd", "4c", 0, 0.8128, 0.25], ["Br", "4c", 0, 0.3136, 0.25], ["Br", "8f", 0, 0.0541, 0.6152], ["Br", "8f", 0, 0.3214, 0.6098]], "relaxed_in": "r²SCAN+rVV10", "starting_structure": "a calculated one from the Alexandria database"}, "ground_state": {"method": "r²SCAN+rVV10", "program": "dft", "energy_above_hull_meV_per_atom": 51, "magnetic_order": "none"}, "notes_on_the_results": {"notes": ["The plasma frequency is 3.83 eV along a, 0.32 along c and 0.14 along b, with a root mean square of 2.22. On their own k-mesh, these sums have 0.084 states per eV and atom at the Fermi level.", "The resistivity times λ is 27.0 × 10⁻¹⁶ Ω m² along a, 3700 along c and 21000 along b, with a harmonic mean of 80.4. A product of over 999 isn't given as a value, since it is only rough, and the k-mesh's noise can make it far too low.", "A plasma frequency under 0.2 eV may be mostly the k-mesh's noise.", "Its free electrons move almost only along one direction. Such a metal often opens a gap by a Peierls distortion, which needs a larger cell or less symmetry than the relaxation allows.", "The remaining notes are on the crystal's structure and ground state.", "In our runs, under 1% of the halogen-rich crystals that began from a measured structure were metals without moments. So the real crystal may distort, split its valences or take moments, and have a gap, though HSE06 seldom opened one in such a metal's own structure."]}, "run_times": {"this_property": ["r²SCAN+rVV10 single point with band energies, 10 runs (16 atoms, 120 k-points): from 16 s (bands at 40 k-points) to 88 s (bands at 741 k-points) on 16 vCPUs, summing to 7.5 min.", "BoltzTraP2, band interpolation and Boltzmann transport, 5 runs (16 atoms, 3 bands): from 2 s (221 irreducible k-points) to 13 s (1,483 irreducible k-points) on 4 vCPUs (AMD EPYC), summing to 26 s.", "Together these used 2.0 vCPU-hours."]}}